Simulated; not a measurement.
{"formula": "Na4BeAlSi4O12Cl", "space_group": "I-4", "property": "Seebeck coefficient against doping and temperature", "of": {"carriers": "holes"}, "method": {"name": "Boltzmann equation at a constant relaxation time, on HSE06's bands with spin–orbit coupling, as our own script fitted them to its levels and r²SCAN's", "program": "The DFT code and BoltzTraP2 26.3.1", "known_error": "In our only tests with gaps over 1 eV in r²SCAN, on three oxides and TiCoSb, whose gaps reach 2.2 eV, it fell short of all 14 measured coefficients, typically by a third."}, "notes": ["BoltzTraP2 interpolated the bands from 68 k-points that symmetry leaves distinct, and misses further points near the edges by about 2 meV.", "Each mass is that of one parabolic band with as many holes and the same conductivity or Seebeck coefficient.", "The values without an axis are for grains of all orientations side by side.", "While one sign of carrier conducts, the coefficient depends on how the relaxation time changes with energy, and not on its length. The second set of values has scattering in proportion to the density of states, which in doped crystals missed measurements by more, nearly always falling short, and sometimes had the wrong sign.", "Doping only moves the Fermi level in the static crystal's bands, which is crude at 10²¹ per cm³. Phonon drag and polarons are left out, and whether the crystal can be so doped or so heated isn't calculated.", "The remaining notes are on the crystal's structure and ground state.", "The gap in r²SCAN is typically 20 to 30% too narrow, by our tests."], "caution": "Some of these results are doubtful; see the notes after them.", "structure": {"cell": {"a": 8.623, "c": 8.869}, "sites": [["Na", "8g", 0.1543, 0.3015, 0.0677], ["Be", "2a", 0, 0, 0], ["Al", "2b", 0, 0, 0.5], ["Si", "8g", 0.0141, 0.2464, 0.7541], ["O", "8g", 0.0385, 0.8474, 0.8992], ["O", "8g", 0.0783, 0.1476, 0.6125], ["O", "8g", 0.1329, 0.6508, 0.6909], ["Cl", "2c", 0, 0.5, 0.25]], "relaxed_in": "r²SCAN", "starting_structure": "a measured one from the Crystallography Open Database"}, "values": {"net_doping_per_cm3": [1e+18, 1e+19, 1e+20, 1e+21], "seebeck_coefficient_microvolt_per_K": {"300 K": [785, 586, 388, 186], "600 K": [814, 616, 417, 215], "900 K": [839, 641, 442, 242]}, "seebeck_coefficient_with_scattering_by_density_of_states_microvolt_per_K": {"300 K": [749, 551, 353, 162], "600 K": [826, 628, 429, 233], "900 K": [861, 663, 465, 267]}, "seebeck_coefficient_by_axis_microvolt_per_K": {"a": {"300 K": [789, 590, 392, 191], "600 K": [817, 619, 420, 218], "900 K": [840, 642, 443, 243]}, "c": {"300 K": [777, 578, 380, 177], "600 K": [807, 609, 410, 208], "900 K": [836, 638, 440, 240]}}, "conductivity_over_relaxation_time_1e18_per_ohm_m_s": {"300 K": [0.0012, 0.012, 0.12, 1.1], "600 K": [0.00064, 0.0064, 0.064, 0.59], "900 K": [0.00045, 0.0044, 0.044, 0.41]}, "conductivity_over_relaxation_time_by_axis_1e18_per_ohm_m_s": {"a": {"300 K": [0.0012, 0.012, 0.12, 1.1], "600 K": [0.00065, 0.0065, 0.065, 0.6], "900 K": [0.00046, 0.0046, 0.045, 0.43]}, "c": {"300 K": [0.0013, 0.013, 0.12, 1.1], "600 K": [0.00062, 0.0062, 0.062, 0.56], "900 K": [0.00042, 0.0042, 0.042, 0.39]}}, "fermi_level_below_the_valence_band_top_eV": {"300 K": [-0.19, -0.13, -0.07, -0.01], "600 K": [-0.43, -0.31, -0.19, -0.07], "900 K": [-0.67, -0.5, -0.32, -0.13]}, "conductivity_mass_in_electron_masses": {"300 K": [23, 23, 23, 26], "600 K": [44, 44, 44, 48], "900 K": [63, 63, 64, 68]}, "seebeck_mass_in_electron_masses": {"300 K": [9.5, 9.5, 9.5, 8.5], "600 K": [6.0, 6.0, 5.9, 5.5], "900 K": [4.8, 4.8, 4.8, 4.6]}, "highest_power_factor_over_relaxation_time_1e10_W_per_m_K2_s": {"300 K": 3.8, "600 K": 2.7, "900 K": 2.4}, "doping_at_that_power_factor_per_cm3": {"300 K": 9e+20, "600 K": 1e+21, "900 K": 1e+21}, "seebeck_coefficient_at_that_power_factor_microvolt_per_K": {"300 K": 197, "600 K": 215, "900 K": 242}, "gap_of_these_bands_eV": 6.44}, "ground_state": {"method": "r²SCAN", "program": "dft", "energy_above_hull_meV_per_atom": 0, "magnetic_order": "none"}, "notes_on_the_results": {"notes": ["The holes are so heavy that they may hop rather than move in bands, which the calculation assumes.", "The bands are r²SCAN's, corrected by a fit to HSE06's own levels at 35 k-points. Near the edges the fit misses a point that is left out of it by about 4 meV, on average.", "The bands have a gap of 6.44 eV, against a gap of 5.34 eV in r²SCAN with spin–orbit coupling.", "Within 0.3 eV of their top, the valence bands have maxima at the zone-boundary point k = (0, 0, 1) (one valley, shared by 2 bands) and at Γ (one valley, 0.16 eV lower). Here k is in the reciprocal axes of the conventional cell. Valleys with a barrier of under 15 meV between them count as one.", "The highest power factor is sought among the dopings of 10¹⁷ to 10²¹ per cm³ that give the coefficient the carriers' own sign, and leave the Fermi level within 0.5 eV of the gap. At 600 and 900 K it is still rising at one of those limits.", "The remaining notes are on the crystal's structure and ground state.", "Learned potentials relaxed some other structures of this formula and put them higher, and DFT didn't calculate them, so one may still be lower."]}, "run_times": {"this_property": ["r²SCAN+SOC single point with band energies, 4 runs (23 atoms, 3×3×3 k-mesh): from 10 s (bands at 5 k-points) to 40 s (bands at 64 k-points) on 16 vCPUs (AMD EPYC), summing to 95 s.", "Gaussian-process model of a hybrid's correction to the bands, 3 runs: 1 s each on 4 vCPUs, summing to 3 s.", "HSE06+SOC single point with band energies, 2 runs (23 atoms, 16 k-points, light settings): 3.5 min (bands at 12 k-points) and 4.0 min (bands at 18 k-points) on 16 vCPUs (AMD EPYC).", "BoltzTraP2, band interpolation and Boltzmann transport (23 atoms, 30 bands, 68 irreducible k-points): 8 s on 4 vCPUs (AMD EPYC).", "BoltzTraP2, band interpolation and search for valleys (23 atoms, 30 bands, 68 irreducible k-points): 2 s on 4 vCPUs (AMD EPYC).", "Together these used 2.5 vCPU-hours."]}}